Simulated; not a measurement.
{"formula": "ErCr6Ge6", "space_group": "Amm2", "property": "electric field gradients and quadrupole couplings", "method": {"name": "r²SCAN", "program": "our DFT code", "known_error": "In our tests on 74 crystals, none a known magnet or with a U, 83 quadrupole couplings lay typically 10% from the measured ones, but small ones can be far off, and in four salts with nearly degenerate d orbitals Fe's Mössbauer splittings were mostly 1.6 to 3 times too large."}, "notes": ["The gradients are for atoms at rest. Vzz is the tensor's principal value of largest size. A coupling is the size of eQVzz/h, for the isotope's tabulated quadrupole moment Q (Stone, IAEA, INDC(NDS)-0833, 2021). A site's number counts its element's sites in the structure's order.", "The gradients are those of the magnetic state, whose order, uneven filling of the orbitals or slight distortion can give a site a gradient or an asymmetry that the structure's symmetry forbids. Where it makes a site's atoms differ, the largest is given. An NQR line leaves out the hyperfine field of that order, which would split it.", "In our tests on five metals of lanthanides with 4f in the core, each relaxed in both codes, our DFT code's and VASP's gradients at atoms other than the lanthanide and Pt differed by up to a quarter, and small ones and their asymmetries by more.", "Any hyperfine field from the 4f moments of Er is left out.", "The remaining notes are on the crystal's structure and ground state.", "Er is calculated as trivalent, with its 4f electrons held in the core, so their moment and levels are left out. Its PAW file is pslibrary's, regenerated with an added f projector that was set by agreement with VASP.", "r²SCAN puts the magnetic metals Cr, Fe and Co too low in energy beside many of their compounds, so one that has been made can seem unstable, most of all where that element is among its competing phases.", "r²SCAN can give a metal moments that are too large, or that the real one lacks, and can choose the wrong order.", "r²SCAN's large moments on Cr made several metals' volumes over 5% too large in our tests."], "caution": "Some of these results are doubtful; see the notes after them.", "values": {"sites": {"Er": {"Vzz_1e21_V_per_m2": null}, "Cr1": {"Vzz_1e21_V_per_m2": -2.3, "asymmetry": 0.38, "Vzz_axis": "along b", "isotope": "53Cr", "quadrupole_coupling_size_MHz": 8.33, "highest_NQR_line_MHz": 4.26}, "Cr2": {"Vzz_1e21_V_per_m2": -3.06, "asymmetry": 0.12, "Vzz_axis": "at 26° to its shortest bond (to Cr)", "isotope": "53Cr", "quadrupole_coupling_size_MHz": 11.1, "highest_NQR_line_MHz": 5.57}, "Ge1": {"Vzz_1e21_V_per_m2": -3.82, "asymmetry": 0.7, "isotope": "73Ge", "quadrupole_coupling_size_MHz": 18.1, "highest_NQR_line_MHz": 2.89}, "Ge2": {"Vzz_1e21_V_per_m2": -9.95, "asymmetry": 0.53, "isotope": "73Ge", "quadrupole_coupling_size_MHz": 47.2, "highest_NQR_line_MHz": 7.68}, "Ge3": {"Vzz_1e21_V_per_m2": -14.5, "asymmetry": 0.17, "isotope": "73Ge", "quadrupole_coupling_size_MHz": 68.8, "highest_NQR_line_MHz": 11.4}}}, "structure": {"cell": {"a": 8.273, "b": 9.334, "c": 5.265}, "sites": [["Er", "2a", 0, 0, 0], ["Cr", "4c", 0.2526, 0, 0.4786], ["Cr", "8f", 0.2503, 0.2437, 0.2609], ["Ge", "4c", 0.3462, 0, 0.9788], ["Ge", "4d", 0, 0.1618, 0.5073], ["Ge", "4e", 0.5, 0.1646, 0.5134]], "relaxed_in": "r²SCAN", "starting_structure": "a calculated one from the Materials Project"}, "ground_state": {"method": "r²SCAN", "program": "our DFT code", "energy_above_hull_meV_per_atom": 6, "magnetic_order_without_4f_moments": "antiferromagnetic"}, "notes_on_the_results": {"notes": ["In 10²¹ V/m², Vzz comes out as +4.92 (asymmetry 0.02) at Er. That isn't given as a value, since the 4f electrons are frozen as a round shell, which leaves out their own gradient.", "By Löwdin's projections, Cr1's d orbitals hold 5.11 electrons, and dxy + dx²−y² − (dxz + dyz)/2 − dz² is −0.01, with z along the axis of Vzz; Cr2's d orbitals hold 5.09 electrons, and dxy + dx²−y² − (dxz + dyz)/2 − dz² is −0.07, with z along the axis of Vzz. These counts move charge from anions to cations, so they compare only between sites with like neighbours, and to about 0.03 electron. A positive imbalance makes Vzz more positive, but uneven p orbitals, which aren't counted, often outweigh it.", "At Ge1, Ge2 and Ge3, a coarser mesh of k-points may change the gradient by up to a quarter, or by 0.04 × 10²¹ V/m² where it is small.", "The remaining notes are on the crystal's structure and ground state.", "The crystal's relaxation began in space group P6/mmm with 13 atoms in the primitive cell, and didn't keep that symmetry.", "A non-collinear magnetic order, of which none was calculated, is likely to be lower."]}, "run_times": {"this_property": ["Our DFT code, r²SCAN single point with electric field gradients, 2 runs (26 atoms, spin-polarised): 78 s (144 k-points) and 2.4 min (240 k-points) on 16 vCPUs (AMD EPYC).", "Our DFT code, r²SCAN single point (26 atoms, 224 k-points, spin-polarised): 3.2 min on 16 vCPUs (AMD EPYC).", "Together these used 1.8 vCPU-hours."]}}